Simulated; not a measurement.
{"step": "Ir(EtCp)(cod)* → Ir(cyclo[CCH2CH2CHCHCH2CH2CH])(EtCp)* + H*", "covered_by": "NH*, 9 in the cell, or 5.6 a nm²", "abbreviations": {"EtCp": "ethylcyclopentadienyl, C7H9", "cod": "1,5-cyclooctadiene, C8H12"}, "face": "Ir(111)", "about": "Part of a network of reactions for the thermal atomic layer deposition of Ir on itself. The slab was cut from the crystal at rev-vdW-DF2's lattice (a = 3.859 Å), and is 11.1 Å thick, with its lowest 67% of atoms held. In rev-vdW-DF2's tests of this slab with Cl, CO and an adatom, a finer k-mesh than the energies' moved an energy of adsorption by up to 0.02 eV (1.0%), a wider cell (where the site was the same) by 0.05 eV (2.3%), and more held layers by 0.06 eV (2.9%), where the percentages are of those energies' mean size.", "method": "Plane-wave PAW DFT in our DFT code. rev-vdW-DF2 made the structures and vibrations, from starts that learned potentials proposed, and r²SCAN+rVV10, optB88-vdW and RPBE are single points on those structures. optB88-vdW is close kin to rev-vdW-DF2, so their agreement shows little. RPBE has no dispersion, so it binds large fragments too weakly, to the slab and to each other. A star marks what is adsorbed. Energies are electronic, with no zero-point energy unless they say so. PET-MAD ran with D3 dispersion. The slab is Ir150, with its lowest 100 atoms held, in a cell of 1.61 nm² by 32.5 Å, with a dipole correction. Its k-mesh is 2×2 shifted for structures and 3×3 shifted for energies, which are extrapolated from a Gaussian smearing of 0.2 eV. Each energy had a search for lower electronic states. rev-vdW-DF2's also tested for a magnet, and the other methods have spin only where it found one. In a bond or a structure the slab's atoms are marked (s) and the layer's (l), and z is from the slab's highest atom under the layer alone. Atoms count as bonded within 1.22 times the sum of their covalent radii plus 0.1 Å, and hollows of different stacking aren't told apart. Wavenumbers are with the slab held still, so by the reduced mass the stretch of a bond to one of its atoms is too low, by up to about half where that atom is much the lighter. The layer is held still too, so the stretch of a heavy atom's bond to one of its light atoms can be several times too low. The layer's copies are spectators, and whatever the equation names is added to them. Every structure has that same count, which stay whole on the slab but are arranged anew, and its energy is taken against the layer alone, as its own search arranged it, which needn't be the lowest way. What is added can squeeze the spectators into the rest of a small cell, which can cost more than on a wide face at this coverage. Only a metal atom that is added, bare or in a complex, may bond to spectators, and not if one of its ligands is their like. Any other bond to one counts as another species, and so as another step. Whether such a layer would form, or last at a process's temperature, isn't tested here. Each reactant and product is at its lowest found, in a cell of its own with the whole layer. But Ir(EtCp)(cod)* was sought by landing the free molecule, so a lower form may lie behind a barrier. A path may pass through such a form, and the values still count from the given one.", "the_layer_alone_in_rev-vdW-DF2": {"copies_by_their_bonds": {"N to 3 Ir": 9}}, "search": "The learned potential PET-MAD began 18 scans and 40 guesses with the bonds half made, tried tops in 80 further arrangements of the spectators, and refined the lowest. DFT tried 3 of its lowest paths, and a lower one may exist. Moves between sites, of the spectators too, are taken to be faster than the step.", "known_errors": ["Against 15 barriers of small molecules on Ru, Rh, Ir and NiAl, derived from measurements (three are those of functionals that match molecular beams, one of them RPBE), the mean absolute error was 0.41 eV (46% of the mean size) in rev-vdW-DF2, 0.50 (55%) in r²SCAN+rVV10, 0.35 (39%) in optB88-vdW and 0.16 (18%) in RPBE. On average rev-vdW-DF2 put the 7 from the gas 0.56 eV (77%) too low, the 5 splittings on the surface 0.29 eV (31%) too low and the 3 recombinations 0.28 eV (22%) too high. In rev-vdW-DF2, 29 differences between them of over 0.2 eV (0.87 on average) were 58% off, and 86% had the right sign. So rev-vdW-DF2 missed our pass mark (0.2 eV and 25%, with differences under 50% off and 85% right in sign). RPBE met it. Trends between faces are barely tested. No measured case had a halogen, a precursor or a large ligand, or was on Mo or a silicide.", "In all 26 whole reactions that were checked against tabulated enthalpies (of metal halides, carbonyls and RuO₄), all four methods put the way from the gaseous precursor to the film too far uphill, by a mean 1.6 to 1.9 eV a molecule (47% to 57% of the mean size). Their spread doesn't show this error, and how it's shared among the steps is unknown.", "That check is of clean faces. Among spectators only two values were checked, water's binding among O on Ru and CO's barrier to burning among O on Rh (with 0.44 of a layer, against the measured 0.5), and the mean absolute error was 0.18 eV (20% of the mean size) in rev-vdW-DF2, 0.33 (37%) in r²SCAN+rVV10, 0.18 (21%) in optB88-vdW and 0.27 (30%) in RPBE. These are too few for a pass.", "A lower arrangement may exist. A fragment that is no step's reactant has seldom had such a start.", "Of 161 random states and tops on covered faces, a search twice as long from another seed found one lower by over 0.1 eV for 29 (18%), by 1.12 eV at most, and only a higher one for 25. It found one for 1 of the 2 that had none.", "In 14 random cases with no spin in the narrower cells, VASP's r²SCAN+rVV10 gave the saddles' heights over their two ends within 0.008 eV of this program's on average (1.0% of their mean size), and 0.04 eV at worst."], "outcome": "The top is a saddle that was converged on DFT's forces, with a negative curvature along its mode. DFT relaxations from its two sides gave the structures before and after it. Those could stop at 0.05 eV/Å, so either may be a shelf and no true minimum.", "top_above_the_reactants_eV": {"covered": {"rev-vdW-DF2": 1.34, "r²SCAN+rVV10": 1.18, "optB88-vdW": 1.41, "RPBE": 1.99, "range": "0.81 eV, 55% of their mean size (0.23 eV without RPBE)"}, "clean": {"rev-vdW-DF2": 0.51, "r²SCAN+rVV10": 0.4, "optB88-vdW": 0.58, "RPBE": 1.08}}, "top_above_the_free_molecule_eV": {"covered": {"r²SCAN+rVV10": -0.24, "optB88-vdW": 0.04, "RPBE": 2.45, "signs": "differ"}, "clean": {"rev-vdW-DF2": -0.83, "r²SCAN+rVV10": -1.25, "optB88-vdW": -0.88, "RPBE": 1.32}}, "rise_of_the_top_from_the_clean_face_eV": {"r²SCAN+rVV10": 1.02, "optB88-vdW": 0.93, "RPBE": 1.13, "signs": "agree"}, "rates": {"about": "By transition-state theory, at kT/h over the highest in free energy of the top and the two sides, with no tunnelling, diffusion or count of equivalent paths. Where two fragments meet, a constant is per site, and is to be multiplied by both coverages. The adsorbate's atoms vibrate harmonically on a rigid slab, with imaginary modes and those under 50 cm⁻¹ raised to that, which understates the entropy of what is loosely bound. They leave out the layer's own vibrations and the entropy of its arrangements. The products apart have no energy here, so no rise to them is counted.", "°C": [200, 300, 400], "forward": {"rev-vdW-DF2_zero_point_change_to_the_top_eV": -0.21, "rev-vdW-DF2_prefactor_over_the_top_at_300_°C_per_s": "5.9e+12", "log10_rate_constant_per_s": {"rev-vdW-DF2": [0.7, 2.9, 4.4], "r²SCAN+rVV10": [2.3, 4.2, 5.6], "optB88-vdW": [-0.2, 2.2, 3.8], "RPBE": [-6.3, -2.9, -0.5], "range": [8.6, 7.1, 6.1], "range_without_RPBE": [2.5, 2.0, 1.8]}}, "from_the_gas": {"about": "Of an ideal gas that is trapped at every collision, and then either leaves or takes this step, on 15 sites a nm². It assumes a free way to where the path begins, which may be a ready hole in the layer, so the real chance may be orders of magnitude lower.", "collisions_per_site_and_s_at_10_Pa": [4100.0, 3700.0, 3400.0], "log10_chance_per_collision_if_the_way_in_is_free": {"rev-vdW-DF2": [-6.5, -6.2, -6.0], "r²SCAN+rVV10": [-1.8, -2.3, -2.6], "optB88-vdW": [-4.7, -4.8, -4.7], "RPBE": [-30.3, -25.9, -22.7], "range": [28.5, 23.6, 20.1], "range_without_RPBE": [4.7, 3.9, 3.4]}}}, "in_rev-vdW-DF2": {"apart": {"Ir(EtCp)(cod)*": "it lies clear of the slab"}, "along_the_path": {"before": {"eV_against_the_top_on_the_structures_mesh": -0.96, "parting_C30–H31_Å": 1.11, "bonded": "no bond to the slab"}, "top": {"eV_against_the_top_on_the_structures_mesh": 0.0, "parting_C30–H31_Å": 1.71, "bonded": "C to 1 Ir; H to 1 Ir"}, "after": {"eV_against_the_top_on_the_structures_mesh": -0.26, "parting_C30–H31_Å": 2.55, "bonded": "C to 1 Ir; H to 3 Ir"}}, "at_the_top": {"bonds_to_the_slab_Å": {"C30–Ir(s)": [2.24], "H31–Ir(s)": [1.63]}, "own_bonds_Å": {"C2–C6": 1.53, "Ir1–C9": 2.25, "C6–C9": 1.5, "Ir1–C10": 2.22, "C9–C10": 1.44, "Ir1–C12": 2.32, "C10–C12": 1.44, "Ir1–C14": 2.32, "C12–C14": 1.42, "Ir1–C16": 2.24, "C9–C16": 1.44, "C14–C16": 1.45, "Ir1–C18": 2.13, "Ir1–C20": 2.11, "C18–C20": 1.44, "C20–C22": 1.52, "C22–C25": 1.53, "Ir1–C28": 2.11, "C25–C28": 1.53, "Ir1–C30": 2.22, "C28–C30": 1.44, "C30–C32": 1.52, "C18–C35": 1.52, "C32–C35": 1.54}, "bader_charge_e": -0.04, "bader_charges_e": {"Ir1": 0.52, "C2": 0.03, "C6": 0.08, "C9": -0.07, "C10": -0.12, "C12": -0.1, "C14": -0.11, "C16": -0.15, "C18": -0.1, "C20": -0.08, "C22": 0.06, "C25": 0.04, "C28": -0.09, "C30": -0.21, "C32": 0.04, "C35": 0.05}, "work_function_eV": {"the_layer_alone": 3.59, "with_it": 3.36}, "wavenumbers_cm-1": "708i 29 32 47 50 72 74 94 111 127 146 160 203 218 226 243 265 283 295 312 327 348 353 385 410 425 443 501 535 569 570 617 631 680 690 771 777 782 800 815 826 836 845 856 877 888 891 895 936 964 969 974 993 996 1001 1029 1041 1049 1054 1061 1074 1130 1153 1164 1184 1186 1210 1213 1249 1256 1269 1278 1295 1297 1306 1331 1334 1343 1355 1369 1370 1378 1403 1423 1428 1434 1436 1448 1456 1462 1913 2619 2886 2895 2925 2928 2930 2939 2944 2946 2961 2968 2991 2992 2999 3011 3039 3047 3081 3114 3139", "to_the_nearest_spectators_Å": ["H29–N(l) 2.37", "H33–N(l) 2.69", "C16–H(l) 2.82"], "structure_Å": "Ir1 0.00 0.00 4.01; C2 -2.49 2.88 3.99; H3 -3.00 3.79 4.32; H4 -1.41 3.09 3.91; H5 -2.86 2.63 2.98; C6 -2.73 1.74 4.98; H7 -3.82 1.60 5.12; H8 -2.33 2.01 5.97; C9 -2.13 0.42 4.57; C10 -1.59 -0.59 5.44; H11 -1.46 -0.49 6.52; C12 -1.32 -1.78 4.68; H13 -0.92 -2.71 5.07; C14 -1.63 -1.50 3.32; H15 -1.52 -2.17 2.47; C16 -2.10 -0.14 3.25; H17 -2.44 0.36 2.33; C18 1.86 -0.29 5.00; H19 1.83 -1.17 5.64; C20 1.20 0.89 5.50; H21 0.73 0.79 6.49; C22 1.63 2.31 5.18; H23 0.85 2.99 5.56; H24 2.56 2.57 5.73; C25 1.79 2.52 3.67; H26 1.55 3.56 3.39; H27 2.83 2.37 3.34; C28 0.87 1.57 2.90; H29 0.07 2.06 2.34; C30 1.35 0.36 2.29; H31 0.10 -0.37 1.37; C32 2.70 -0.24 2.63; H33 2.71 -1.29 2.30; H34 3.50 0.25 2.00; C35 3.09 -0.18 4.11; H36 3.78 -1.02 4.32; H37 3.65 0.74 4.34; Ir(s) 0.94 0.20 0.10; N(l) -0.39 4.04 1.11; N(l) 0.94 -2.94 1.11; H(l) -4.40 -1.36 2.15"}}, "notes": ["Ir(EtCp)(cod)* is bound differently on the clean face (C to 1 Ir), so the two faces' values are of unlike states.", "In RPBE the reactant lies above the free molecule at this structure, so barriers and rates from that state mean little there."], "doubts": ["The barrier to getting through the layer from the gas has no estimate here, and may be what limits this step."], "run_times": ["a search for a fragment's layers with the learned potential PET-MAD (200 atoms): 5,851 s on 16 vCPUs (AMD EPYC).", "anneals by molecular dynamics, and relaxations with a learned potential, and not DFT (168 atoms): 184 s on one shared H100.", "relaxations with a learned potential, and not DFT (168 atoms): 2 s on one shared H100.", "rev-vdW-DF2 relaxation of a slab in our DFT code, 5 runs (168 atoms): 226 to 295 s each on 16 vCPUs (AMD EPYC).", "a run of our DFT code that needed more memory, 2 runs (168 atoms): 299 to 315 s each on 16 vCPUs (AMD EPYC).", "rev-vdW-DF2 single point on a slab in our DFT code, with a search for lower electronic states, 3 runs (168 to 205 atoms): 1,034 to 1,570 s each on 32 vCPUs (AMD EPYC).", "a search for a fragment's poses with the learned potential PET-MAD (187 atoms): 888 s on 16 vCPUs (AMD EPYC).", "a search for a step's saddles with the learned potential PET-MAD, 2 runs (187 to 205 atoms): 1,685 to 4,612 s each on 16 vCPUs (AMD EPYC).", "a search for a fragment's poses among spectators with the learned potential PET-MAD (205 atoms): 1,094 s on 16 vCPUs (Intel Xeon).", "rev-vdW-DF2 search for a saddle and its ends in our DFT code, with the learned potential PET-MAD choosing the steps (205 atoms): 5,605 s on 16 vCPUs (Intel Xeon).", "r²SCAN+rVV10 single point on a slab in our DFT code, with a search for lower electronic states (168 atoms): 865 s on 16 vCPUs (AMD EPYC).", "optB88-vdW single point on a slab in our DFT code, with a search for lower electronic states (168 atoms): 313 s on 16 vCPUs (AMD EPYC).", "RPBE single point on a slab in our DFT code, with a search for lower electronic states (168 atoms): 285 s on 16 vCPUs (AMD EPYC).", "rev-vdW-DF2 single point on a slab in our DFT code, with a search for lower electronic states (168 atoms): 105 s on 16 vCPUs (AMD EPYC).", "r²SCAN+rVV10 single point on a slab in our DFT code, with a search for lower electronic states (205 atoms): 525 s on 32 vCPUs (AMD EPYC).", "optB88-vdW single point on a slab in our DFT code, with a search for lower electronic states (205 atoms): 159 s on 32 vCPUs (AMD EPYC).", "RPBE single point on a slab in our DFT code, with a search for lower electronic states (205 atoms): 140 s on 32 vCPUs (AMD EPYC).", "rev-vdW-DF2 force constants of an adsorbate by finite differences in our DFT code, 7 runs (205 atoms): 2,147 to 6,338 s each on 16 vCPUs (AMD EPYC, Intel Xeon)."]}